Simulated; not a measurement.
{"step": "Ir(EtCp)(CO)2* → Ir(EtCp)(CO)* + CO*", "covered_by": "CO*, 9 in the cell, or 5.6 a nm²", "abbreviations": {"EtCp": "ethylcyclopentadienyl, C7H9"}, "face": "Ir(111)", "about": "Part of a network of reactions for the thermal atomic layer deposition of Ir on itself. The slab was cut from the crystal at rev-vdW-DF2's lattice (a = 3.859 Å), and is 11.1 Å thick, with its lowest 67% of atoms held. In rev-vdW-DF2's tests of this slab with Cl, CO and an adatom, a finer k-mesh than the energies' moved an energy of adsorption by up to 0.02 eV (1.0%), a wider cell (where the site was the same) by 0.05 eV (2.3%), and more held layers by 0.06 eV (2.9%), where the percentages are of those energies' mean size.", "method": "Plane-wave PAW DFT in our DFT code. rev-vdW-DF2 made the structures and vibrations, from starts that learned potentials proposed, and r²SCAN+rVV10, optB88-vdW and RPBE are single points on those structures. optB88-vdW is close kin to rev-vdW-DF2, so their agreement shows little. RPBE has no dispersion, so it binds large fragments too weakly, to the slab and to each other. A star marks what is adsorbed. Energies are electronic, with no zero-point energy unless they say so. PET-MAD ran with D3 dispersion. The slab is Ir150, with its lowest 100 atoms held, in a cell of 1.61 nm² by 30 Å, with a dipole correction. Its k-mesh is 2×2 shifted for structures and 3×3 shifted for energies, which are extrapolated from a Gaussian smearing of 0.2 eV. Each energy had a search for lower electronic states. rev-vdW-DF2's also tested for a magnet, and the other methods have spin only where it found one. In a bond or a structure the slab's atoms are marked (s) and the layer's (l), and z is from the slab's highest atom under the layer alone. Atoms count as bonded within 1.22 times the sum of their covalent radii plus 0.1 Å, and hollows of different stacking aren't told apart. Wavenumbers are with the slab held still, so by the reduced mass the stretch of a bond to one of its atoms is too low, by up to about half where that atom is much the lighter. The layer is held still too, so the stretch of a heavy atom's bond to one of its light atoms can be several times too low. The layer's copies are spectators, and whatever the equation names is added to them. Every structure has that same count, which stay whole on the slab but are arranged anew, and its energy is taken against the layer alone, as its own search arranged it, which needn't be the lowest way. What is added can squeeze the spectators into the rest of a small cell, which can cost more than on a wide face at this coverage. Only a metal atom that is added, bare or in a complex, may bond to spectators, and not if one of its ligands is their like. Any other bond to one counts as another species, and so as another step. Whether such a layer would form, or last at a process's temperature, isn't tested here. Each reactant and product is at its lowest found, in a cell of its own with the whole layer. But Ir(EtCp)(CO)2* was sought by landing the free molecule, so a lower form may lie behind a barrier. A path may pass through such a form, and the values still count from the given one.", "the_layer_alone_in_rev-vdW-DF2": {"copies_by_their_bonds": {"C to 1 Ir": 9}}, "search": "The learned potential PET-MAD began 18 scans and 40 guesses with the bonds half made, tried tops in 64 further arrangements of the spectators, and refined the lowest. DFT tried 3 of its lowest paths, and a lower one may exist. Moves between sites, of the spectators too, are taken to be faster than the step.", "known_errors": ["Against 15 barriers of small molecules on Ru, Rh, Ir and NiAl, derived from measurements (three are those of functionals that match molecular beams, one of them RPBE), the mean absolute error was 0.41 eV (46% of the mean size) in rev-vdW-DF2, 0.50 (55%) in r²SCAN+rVV10, 0.35 (39%) in optB88-vdW and 0.16 (18%) in RPBE. On average rev-vdW-DF2 put the 7 from the gas 0.56 eV (77%) too low, the 5 splittings on the surface 0.29 eV (31%) too low and the 3 recombinations 0.28 eV (22%) too high. In rev-vdW-DF2, 29 differences between them of over 0.2 eV (0.87 on average) were 58% off, and 86% had the right sign. So rev-vdW-DF2 missed our pass mark (0.2 eV and 25%, with differences under 50% off and 85% right in sign). RPBE met it. Trends between faces are barely tested. No measured case had a halogen, a precursor or a large ligand, or was on Mo or a silicide.", "In all 26 whole reactions that were checked against tabulated enthalpies (of metal halides, carbonyls and RuO₄), all four methods put the way from the gaseous precursor to the film too far uphill, by a mean 1.6 to 1.9 eV a molecule (47% to 57% of the mean size). Their spread doesn't show this error, and how it's shared among the steps is unknown.", "That check is of clean faces. Among spectators only two values were checked, water's binding among O on Ru and CO's barrier to burning among O on Rh (with 0.44 of a layer, against the measured 0.5), and the mean absolute error was 0.18 eV (20% of the mean size) in rev-vdW-DF2, 0.33 (37%) in r²SCAN+rVV10, 0.18 (21%) in optB88-vdW and 0.27 (30%) in RPBE. These are too few for a pass.", "A lower arrangement may exist. A fragment that is no step's reactant has seldom had such a start.", "Of 161 random states and tops on covered faces, a search twice as long from another seed found one lower by over 0.1 eV for 29 (18%), by 1.12 eV at most, and only a higher one for 25. It found one for 1 of the 2 that had none.", "In 14 random cases with no spin in the narrower cells, VASP's r²SCAN+rVV10 gave the saddles' heights over their two ends within 0.008 eV of this program's on average (1.0% of their mean size), and 0.04 eV at worst."], "outcome": "The top is a saddle that was converged on DFT's forces, with a negative curvature along its mode. DFT relaxations from its two sides gave the structures before and after it. Those could stop at 0.05 eV/Å, so either may be a shelf and no true minimum.", "top_above_the_reactants_eV": {"covered": {"rev-vdW-DF2": 0.04, "r²SCAN+rVV10": -0.03, "optB88-vdW": 0.09}, "clean": {"rev-vdW-DF2": 0.19, "r²SCAN+rVV10": 0.17, "optB88-vdW": 0.15, "RPBE": -0.22}}, "top_above_the_free_molecule_eV": {"covered": {"rev-vdW-DF2": -2.62, "r²SCAN+rVV10": -3.25, "optB88-vdW": -2.62, "RPBE": 0.77, "range": "4.02 eV, 174% of their mean size (0.63 eV without RPBE)", "signs": "differ, but only by RPBE's"}, "clean": {"rev-vdW-DF2": -3.44, "r²SCAN+rVV10": -4.04, "optB88-vdW": -3.43, "RPBE": -1.31}}, "rise_of_the_top_from_the_clean_face_eV": {"rev-vdW-DF2": 0.83, "r²SCAN+rVV10": 0.79, "optB88-vdW": 0.8, "RPBE": 2.07, "range": "1.28 eV, 114% of their mean size (0.04 eV without RPBE)", "signs": "agree"}, "rates": {"about": "By transition-state theory, at kT/h over the highest in free energy of the top and the two sides, with no tunnelling, diffusion or count of equivalent paths. Where two fragments meet, a constant is per site, and is to be multiplied by both coverages. The adsorbate's atoms vibrate harmonically on a rigid slab, with imaginary modes and those under 50 cm⁻¹ raised to that, which understates the entropy of what is loosely bound. They leave out the layer's own vibrations and the entropy of its arrangements. The products apart have no energy here, so no rise to them is counted.", "°C": [200, 300, 400], "forward": {"rev-vdW-DF2_zero_point_change_to_the_top_eV": -0.04, "rev-vdW-DF2_prefactor_over_the_top_at_300_°C_per_s": "2.3e+12", "log10_rate_constant_per_s": {"rev-vdW-DF2": [12.4, 12.4, 12.4], "r²SCAN+rVV10": [13.0, 12.9, 12.9], "optB88-vdW": [11.9, 11.9, 12.0], "RPBE": [7.7, 8.5, 9.1], "range": [5.3, 4.4, 3.8], "range_without_RPBE": [1.1, 1.0, 0.9]}}, "from_the_gas": {"about": "Of an ideal gas that is trapped at every collision, and then either leaves or takes this step, on 15 sites a nm². It assumes a free way to where the path begins, which may be a ready hole in the layer, so the real chance may be orders of magnitude lower.", "collisions_per_site_and_s_at_10_Pa": [4400.0, 4000.0, 3700.0], "log10_chance_per_collision_if_the_way_in_is_free": {"rev-vdW-DF2": [0.0, 0.0, 0.0], "r²SCAN+rVV10": [0.0, 0.0, 0.0], "optB88-vdW": [0.0, 0.0, 0.0], "RPBE": [-15.5, -14.0, -13.0], "range": [15.5, 14.0, 13.0], "range_without_RPBE": [0.0, 0.0, 0.0]}}}, "in_rev-vdW-DF2": {"apart": {"Ir(EtCp)(CO)2*": "Ir to 3 Ir; C to 1 Ir (×2)"}, "along_the_path": {"before": {"eV_against_the_top_on_the_structures_mesh": -0.1, "parting_Ir1–C20_Å": 2.11, "bonded": "Ir to 3 Ir; C to 1 Ir (×5)"}, "top": {"eV_against_the_top_on_the_structures_mesh": 0.0, "parting_Ir1–C20_Å": 2.58, "bonded": "Ir to 3 Ir; C to 1 Ir (×5)"}, "after": {"eV_against_the_top_on_the_structures_mesh": -0.02, "parting_Ir1–C20_Å": 2.92, "bonded": "Ir to 3 Ir; C to 1 Ir (×5)"}}, "at_the_top": {"bonds_to_the_slab_Å": {"Ir1–Ir(s)": [2.56, 2.59, 2.97], "C9–Ir(s)": [2.25], "C10–Ir(s)": [2.2], "C12–Ir(s)": [2.14], "C14–Ir(s)": [2.17], "C20–Ir(s)": [1.88]}, "own_bonds_Å": {"C2–C6": 1.53, "C6–C9": 1.51, "C9–C10": 1.44, "C10–C12": 1.48, "C12–C14": 1.5, "Ir1–C16": 2.11, "C9–C16": 1.52, "C14–C16": 1.51, "Ir1–C18": 1.87, "C18–O19": 1.16, "C20–O21": 1.17}, "bader_charge_e": -0.11, "bader_charges_e": {"Ir1": 0.31, "C2": 0.03, "C6": 0.06, "C9": -0.06, "C10": -0.09, "C12": -0.09, "C14": -0.08, "C16": -0.09, "C18": 0.93, "O19": -1.08, "C20": 0.9, "O21": -1.08}, "work_function_eV": {"the_layer_alone": 6.1, "with_it": 5.72}, "wavenumbers_cm-1": "68i 53 63 72 78 92 100 109 134 161 185 213 247 273 302 379 396 422 424 460 463 473 490 516 587 606 651 734 778 824 871 909 931 940 948 977 1013 1020 1027 1051 1128 1170 1190 1221 1244 1265 1289 1346 1363 1415 1443 1450 1916 1982 2897 2913 2946 2949 3008 3011 3024 3026 3072", "to_the_nearest_spectators_Å": ["H15–C(l) 2.40", "H13–C(l) 2.72", "H13–C(l) 2.82"], "structure_Å": "Ir1 0.00 0.00 1.91; C2 -0.77 3.38 4.38; H3 0.11 3.83 4.85; H4 -0.81 2.31 4.65; H5 -1.67 3.86 4.80; C6 -0.76 3.57 2.86; H7 -0.86 4.65 2.62; H8 -1.64 3.08 2.42; C9 0.50 3.06 2.20; C10 1.62 3.94 1.95; H11 1.59 5.00 2.26; C12 2.89 3.19 1.85; H13 3.71 3.52 2.49; C14 2.47 1.75 1.94; H15 3.22 1.10 2.40; C16 1.08 1.69 2.54; H17 1.14 1.60 3.64; C18 0.40 -0.91 3.49; O19 0.63 -1.44 4.49; C20 -2.14 -1.44 1.93; O21 -2.54 -1.76 2.98; Ir(s) -1.98 -1.24 0.08; Ir(s) 0.73 -1.24 -0.24; Ir(s) -0.67 1.19 -0.27; Ir(s) 0.68 3.52 0.01; Ir(s) 3.42 3.47 -0.21; Ir(s) 2.09 1.15 -0.11; C(l) 3.43 -1.22 1.80; C(l) 6.34 3.32 1.81; C(l) 4.73 6.06 1.81"}}, "notes": ["Ir(EtCp)(CO)2* is bound differently on the clean face (Ir to 3 Ir; C to 1 Ir (×5)), so the two faces' values are of unlike states.", "The two faces' tops are bound in unlike ways, so their difference includes a change of path.", "Where a top lies below the reactants or the products, the barrier is only the rise to the higher of those.", "In RPBE the reactant lies above the free molecule at this structure, so barriers and rates from that state mean little there."], "doubts": ["The barrier to getting through the layer from the gas has no estimate here, and may be what limits this step.", "Some of these results are doubtful; see the notes after them."], "notes_on_the_results": {"doubts": ["Ir(EtCp)(CO)2* on the clean face has a ring that lies on the slab, and holds its Ir by only one carbon, so it's well on the way to splitting."]}, "run_times": ["a search for a fragment's layers with the learned potential PET-MAD (212 atoms): 5,103 s on 16 vCPUs (AMD EPYC).", "anneals by molecular dynamics, and relaxations with a learned potential, and not DFT (168 atoms): 141 s on one shared H100.", "relaxations with a learned potential, and not DFT (168 atoms): 1 s on one shared H100.", "rev-vdW-DF2 relaxation of a slab in our DFT code, 4 runs (168 atoms): 200 to 463 s each on 16 vCPUs (AMD EPYC, Intel Xeon).", "a run of our DFT code that needed more memory, 3 runs (168 to 189 atoms): 335 to 694 s each on 16 vCPUs (Intel Xeon).", "rev-vdW-DF2 single point on a slab in our DFT code, with a search for lower electronic states, 3 runs (168 to 189 atoms): 722 to 1,083 s each on 32 vCPUs (AMD EPYC, Intel Xeon).", "a search for a fragment's poses with the learned potential PET-MAD (171 atoms): 3,372 s on 16 vCPUs (AMD EPYC).", "a search for a step's saddles with the learned potential PET-MAD, 2 runs (171 to 189 atoms): 1,848 to 2,026 s each on 16 vCPUs (AMD EPYC).", "a search for a fragment's poses among spectators with the learned potential PET-MAD (189 atoms): 3,849 s on 16 vCPUs (Intel Xeon).", "rev-vdW-DF2 search for a saddle and its ends in our DFT code, with the learned potential PET-MAD choosing the steps (189 atoms): 13,227 s on 16 vCPUs (Intel Xeon).", "r²SCAN+rVV10 single point on a slab in our DFT code, with a search for lower electronic states, 2 runs (168 to 189 atoms): 980 to 984 s each on 16 vCPUs (Intel Xeon).", "optB88-vdW single point on a slab in our DFT code, with a search for lower electronic states, 2 runs (168 to 189 atoms): 270 to 571 s each on 16 vCPUs (AMD EPYC, Intel Xeon).", "RPBE single point on a slab in our DFT code, with a search for lower electronic states, 2 runs (168 to 189 atoms): 236 to 442 s each on 16 vCPUs (AMD EPYC, Intel Xeon).", "rev-vdW-DF2 single point on a slab in our DFT code, with a search for lower electronic states (168 atoms): 275 s on 16 vCPUs (Intel Xeon).", "rev-vdW-DF2 force constants of an adsorbate by finite differences in our DFT code, 4 runs (189 atoms): 1,644 to 2,432 s each on 16 vCPUs (AMD EPYC, Intel Xeon)."]}